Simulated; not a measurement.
{"formula": "Ba5GaBr5", "space_group": "C2/m", "property": "plasma frequency and Fermi velocity", "method": {"name": "r²SCAN+rVV10", "program": "The DFT code and BoltzTraP2 26.3.1", "known_error": "In our tests on 28 metals, its plasma frequencies missed the measured ones by 13% in the median and were mostly too high, most of all in the magnets Fe and FeSn, at 1.7 and 2.6 times the measured."}, "notes": ["BoltzTraP2 interpolated the bands from 326 irreducible k-points. The sums over the Fermi surface are at 300 K, without spin–orbit coupling. The plasma frequency is Drude's, unscreened. All electrons are taken to have one mean free path λ, which isn't calculated. Correlations that make electrons heavier are left out."], "caution": "Some of these results are doubtful; see the notes after them.", "values": {"plasma_frequency_eV": 0.84, "rms_fermi_velocity_1e5_m_per_s": 2.33, "resistivity_times_mean_free_path_1e-16_ohm_m2": 171, "lowest_plasma_frequency_eV": 0.8, "highest_plasma_frequency_eV": 0.88, "resistivity_times_mean_free_path_along_best_axis_1e-16_ohm_m2": 160, "resistivity_times_mean_free_path_along_worst_axis_1e-16_ohm_m2": 187}, "structure": {"cell": {"a": 15.079, "b": 6.621, "c": 9.544, "beta": 108.67}, "sites": [["Ba", "2a", 0, 0, 0], ["Ba", "4i", 0.3434, 0, 0.6787], ["Ba", "4i", 0.3437, 0, 0.1642], ["Ga", "2b", 0, 0.5, 0], ["Br", "2d", 0, 0.5, 0.5], ["Br", "4i", 0.1725, 0, 0.8342], ["Br", "4i", 0.1787, 0, 0.3392]], "relaxed_in": "r²SCAN+rVV10", "starting_structure": "a calculated one from the Alexandria database"}, "ground_state": {"method": "r²SCAN+rVV10", "program": "dft", "energy_above_hull_meV_per_atom": 45, "magnetic_order": "none"}, "notes_on_the_results": {"notes": ["The plasma frequency is 0.88 eV along b, 0.83 at 17° from [101] and 0.80 at 10° from [10−1], with a root mean square of 0.84. On their own k-mesh, these sums have 0.20 states per eV and atom at the Fermi level.", "The resistivity times λ is 160 × 10⁻¹⁶ Ω m² at 18° from [101], 168 along b and 187 at 9° from [10−1], with a harmonic mean of 171.", "In this method it has few carriers, whose number rests on a slight overlap of the bands, so these figures are only rough."]}, "run_times": {"this_property": ["r²SCAN+rVV10 single point with band energies, 5 runs (11 atoms, 108 k-points): from 16 s (bands at 58 k-points) to 44 s (bands at 320 k-points) on 16 vCPUs (Intel Xeon), summing to 2.5 min.", "BoltzTraP2, band interpolation and Boltzmann transport, 3 runs (11 atoms, 6 bands): from 2 s (58 irreducible k-points) to 2 s (326 irreducible k-points) on 4 vCPUs (Intel Xeon), summing to 6 s.", "Together these used 40 vCPU-minutes."]}}